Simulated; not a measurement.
{"defect": "a vacancy of O", "passivant": "2 F", "place": "0.5 Å into the amorphous InGaZnO₄ from interface 1, amorphous InGaZnO₄ under amorphous SiO₂", "stack": "amorphous SiO₂ on amorphous InGaZnO₄ (model 2)", "series": ["the passivants of one O vacancy (at O186, a vacancy of O) in a stack of amorphous SiO₂ on amorphous InGaZnO₄ (model 2), by the passivant", "2 F at the O vacancy of amorphous SiO₂ in a stack of amorphous SiO₂ on amorphous InGaZnO₄ (model 2), by its depth at interface 1, amorphous InGaZnO₄ under amorphous SiO₂"], "model": "The clean cell has 245 atoms and is 11.0 × 11.0 Å in the plane. It repeats 14 Å of amorphous InGaZnO₄ and 13 Å of amorphous SiO₂, with no vacuum. The periodic stack has 14 Å of amorphous InGaZnO₄ and 13 Å of amorphous SiO₂, with two abrupt interfaces and no hydrogen. Both glasses were melted and quenched together, with walls to keep their cations from mixing, on the learned potential NEP89, and then annealed on the learned potential PET-MAD, while a restraint kept the layers from polarising along the normal. This one was chosen from 8 that r²SCAN relaxed, by their energies, gaps, built-in fields and odd coordinations. r²SCAN aged it by keeping whichever of 280 local disturbances lowered it, and relaxed its atoms and its period at a fixed area. It is one model of many possible local structures.", "method": "Plane-wave PAW DFT in our DFT code, with waves that fade out about a cutoff of 510 eV and end at 561, the one k-point (¼, ¼, ¼) and 0.01 eV of Gaussian smearing. The meta-GGA r²SCAN and the screened hybrid HSE06 each relaxed all the atoms, at a fixed lattice. The learned potential PET-MAD, which knows no charge, relaxed 52 starts of the bare defect and 58 with the passivant, and proposed their forms. Rough neutral single points, and then the relaxed states' orbitals, suggested which charges could be stable with the Fermi level between about -1.5 and 4.2 eV on HSE06's scale below. No charge past ±4 was tried, nor past ±2 in a cell that differs from the clean one only by an O atom or an added H. r²SCAN relaxed the likeliest forms, and any that were built by rule, with the charge +2, +1 or 0 when bare and 0 with the passivant. In each charge that the bare defect or the passivated one held, it also relaxed any new form among the lowest two that another learned potential found from those forms and 32 or more distortions. For the bare and the passivated defect that search had two rounds, whose starts and forms are counted together, repeats included. The second had more and other distortions, and handed up to twice as many forms to r²SCAN. HSE06 relaxed the lowest of them, and further starts. Each charge's lowest state was then solved again with a free spin and a search for lower electronic states. A charge counts only if it stays at the defect, and its periodic images are removed by this study's own solution of Komsa and Pasquarello's model for layered dielectrics. The single points are only of the charges that HSE06 holds. So small a cell can't show a shallow level. A layer's band edges are calculated apart, in the same functional on a k-mesh, and lined up by the potential at its inner atoms. They are the bulk material's, and lack a thin layer's confinement, though a monolayer's are those of the lone sheet. A crystal's have r²SCAN's shift from spin–orbit coupling, which nothing else has, and a glass's lie in the tails of its bands. No energy has vibrations or temperature.", "known_errors": "Against 10 measured activation energies of H₂'s reaction with dangling bonds and of the H's loss, with zero-point terms, HSE06 was 0.35 eV off on average (16% of their size). That missed our marks, but beat predicting no change between like cases. The others' mean misses were: HISS 0.36 eV (17%), r²SCAN 0.39 eV (18%). At the Si and Ge of a channel, its barriers counted from H₂ in the gas were on average 0.33 eV too low (21%), and its energies to free an H atom 0.48 eV too high (18%). Some of the measured barriers count from H₂ dissolved in the oxide, which could move that first error by 0.1 eV (6%) either way. Those are all in Si, SiGe, SiC or SiO₂, and no other material's, passivant's or step's energy was checked. r²SCAN's anharmonic X–H stretches were on average 2.6% from 12 measured ones, some of them on free surfaces. That failed our check, as it did no better between like cases than predicting no change. Against 10 measured levels of dangling bonds at Si and SiC under SiO₂, HSE06 was 0.58 eV off on average (28% of the gap). That failed our check, as it did no better between like cases than predicting no change. On Si its +1/0 levels were on average 0.31 eV too low (28%), and its 0/−1 levels 0.13 eV too high (12%). On SiC those of a C adatom over a second-layer C, which may not be the measured centre, were 2.01 eV too high (62%). Against 46 measured levels of main-group defects in bulk crystals, placed in the middle of such stacks' channels, HSE06 gave a value for 43, and was 0.13 eV off on average (7% of the gap). That missed our marks, but beat predicting no change between like cases. Against 24 measured levels of transition metals placed likewise, HSE06 was 0.18 eV off on average (13% of the gap). That passed our check. Against 9 measured levels in insulators, which are less surely assigned, HSE06 gave a value for 7, and was 0.54 eV off on average (8% of the insulator's calculated gap), mostly too low. That missed our marks, but beat predicting no change between like cases. Against 36 measured valence offsets at insulators, HSE06 was 0.73 eV off on average (36% of their size), mostly too low. That missed our marks, but beat predicting no change between like cases. HSE06's isotropic hyperfine couplings were a median of 22% from 9 measured ones. That missed our marks, but beat predicting no change between like cases. This stack's HSE06 barrier for holes from amorphous InGaZnO₄ into amorphous SiO₂, as a mean over its interfaces, is 0.48 eV (30%) under one laboratory's measurement. A 4×4 k-mesh moved r²SCAN's formation energies of seven defects by up to 0.03 eV (about 1%) in a stack on Si that is 12 Å wide, and a Si vacancy's by 0.18 eV (about 5%) in one of 11 Å. The search for forms had one round unless the method says two, and it can miss a lower one, above all in a glass. After one round, a harder search put some charge over 0.1 eV lower in r²SCAN in 18 of 70 random defects, by 0.55 eV on average (19% of those formation energies) and up to 1.3. After two, a third round did so in 8 of 50 others, by 0.47 eV on average (23% of those formation energies) and up to 1.0. A state with fewer than two unpaired electrons had our DFT code's light search for lower electronic states, and its standard one lowered none of 180 such states. In 139 defects, VASP's r²SCAN levels on the same structures differed by 0.02 eV on average (0.8% of the first layer's HSE06 gap). In 73 cases drawn at random, a wider search from another seed found a passivated form over 0.1 eV lower in r²SCAN for 21, by up to 3.44 eV (74% of its binding energy). In 69 cases, VASP's r²SCAN binding energy on the same structures differed by 0.03 eV on average (0.5%).", "notes": ["The lone interstitial: In HSE06's charge 0 it brings the new bond Si155–F246. In HSE06's charge −1 it brings the new bond Si150–F246.", "Bare: In HSE06 these atoms have left their sites in the clean stack, by up to 2.2 Å: in charge +2, Si157; in charge +1 and 0, Zn44 and Si157. The energies and levels of such a charge include that rearrangement.", "Bare: In HSE06's charge +2, +1 and 0 the stack has rebonded well beyond the defect, and an atom over 5 Å away has moved by over 1 Å. Its energy and levels include that rearrangement.", "Bare: No vacancy was annealed. An ionic glass can close up around an ionised one, so charge +2 may reach lower forms, which would raise its levels. In two bulk cells of amorphous IGZO, anneals gained 0.5 to 0.9 eV, though much of that may have been the glass's own ageing.", "Bare: A level within about 1 eV of an edge of amorphous InGaZnO₄ may be that of a carrier which the glass traps by itself, beside the defect.", "Bare: At a level outside the gap of amorphous InGaZnO₄, one of the two charges would in time give its carrier to those bands. It stays at the defect here, since this thin cell's gap is wider or its own atoms hold it.", "With the passivant: In charge 0 the atoms ended in different forms in HSE06 and r²SCAN, so part of their difference is one of structure.", "With the passivant: No other charge was run, as no form had an orbital at the defect that could take one in that range. This cell can't show a shallow level.", "Bare: In HSE06's charge +2, +1 and 0 the atoms that have moved or rebonded reach nearly or right across the cell, so that form may need its own periodic images. "], "conventions": "Edges, levels and orbitals count from each functional's own valence edge of amorphous InGaZnO₄, where that layer comes nearest to the bare defect, though a lone interstitial inside that layer counts from the edge at its own place. A built-in field makes that edge vary with depth, which moves any energy that changes the charge. A binding energy is what it takes to remove the passivant, and a reaction energy is negative where passivation gives energy off. An energy at an edge or at mid-gap has the Fermi level there in amorphous InGaZnO₄, and each defect in its lowest held charge. Atoms keep their numbers in the clean stack, added ones follow those, and z runs across the layers. Each near atom is at its periodic image nearest the defect, so a bond may cross the cell's edge. An IAO charge is an atom's charge in our DFT code's intrinsic atomic orbitals.", "band_edges_eV": {"HSE06": {"amorphous InGaZnO₄": {"valence": 0.0, "conduction": 2.62}, "amorphous SiO₂": {"valence": -1.47, "conduction": 6.0}}, "HISS": {"amorphous InGaZnO₄": {"valence": 0.0, "conduction": 3.55}, "amorphous SiO₂": {"valence": -1.63, "conduction": 6.91}}, "TASK": {"amorphous InGaZnO₄": {"valence": 0.0, "conduction": 2.47}, "amorphous SiO₂": {"valence": -1.7, "conduction": 6.8}}, "r²SCAN": {"amorphous InGaZnO₄": {"valence": 0.0, "conduction": 1.51}, "amorphous SiO₂": {"valence": -1.45, "conduction": 4.91}}}, "binding_energy_eV": {"against 2 free F atoms": {"with both in charge 0": {"HSE06": 10.5, "HISS": 10.8, "r²SCAN": 11.1}, "at the valence edge": {"HSE06": 4.9, "HISS": 3.98, "r²SCAN": 7.28}, "at mid-gap": {"HSE06": 7.53, "HISS": 7.53, "r²SCAN": 8.79}, "at the conduction edge": {"HSE06": 10.15, "HISS": 10.8, "r²SCAN": 10.3}}, "against 2 separate atoms of interstitial F, as found at one place 5.4 Å into the amorphous SiO₂": {"at the valence edge, where HSE06 gives that the charge 0": {"HSE06": 2.23, "r²SCAN": 3.98}, "at mid-gap, where HSE06 gives that the charge 0": {"HSE06": 4.85, "r²SCAN": 5.49}, "at the conduction edge, where HSE06 gives that the charge −1": {"HSE06": 6.16, "r²SCAN": 6.32}}}, "reaction_energy_at_mid-gap_eV": {"exchanging atoms with F₂ molecules": {"HSE06": -5.97, "HISS": -6.23, "r²SCAN": -7.08}, "from 2 HF, giving off H₂": {"HSE06": -0.16, "HISS": -0.15, "r²SCAN": -1.44}}, "effect on the gap of amorphous InGaZnO₄": {"bare, it has the charge +2 across the gap, as a fixed charge or an ionised donor; with the passivant, it is neutral across the gap": ["HSE06", "r²SCAN"], "bare, it has a deep level in the gap; with the passivant, it is neutral across the gap": ["HISS"]}, "lowest_held_charges_as_the_Fermi_level_rises_through_that_gap": {"bare": {"HSE06": ["+2"], "HISS": ["+2", "0"], "TASK": ["+2", "0"], "r²SCAN": ["+2"]}, "passivated": {"HSE06": ["0"], "HISS": ["0"], "r²SCAN": ["0"]}}, "charge_transition_levels_eV": {"bare": {"+2/+1, which are never the lowest together in HSE06": {"HSE06": 3.08, "HISS": 3.72, "TASK": 2.25, "r²SCAN": 2.15}, "+2/0": {"HSE06": 2.8, "HISS": 3.41, "TASK": 1.97, "r²SCAN": 1.91}, "+1/0, which are never the lowest together in HSE06": {"HSE06": 2.51, "HISS": 3.09, "TASK": 1.7, "r²SCAN": 1.67}}, "passivated": "No deep level was found."}, "agreement_of_the_functionals": {"spread_of_the_binding_energy_at_mid-gap": "1.26 eV, or 17% of HSE06's binding energy", "all_give_the_reaction_with_the_elements_one_sign": true, "all_give_one_effect_on_the_gap": false}, "bare_at_mid-gap_in_HSE06": [{"charge": "+2", "net_spin_moment_mu_B": 0, "atoms": [{"atom": "Si157", "bonds_angstrom": {"O233": 1.594, "O204": 1.61, "O177": 1.629, "O134": 1.816}, "bond_angles_degrees": [94.7, 100.8, 105.3, 106.9, 123.1, 127.9], "iao_charge": 1.8, "iao_charge_in_the_clean_stack": 1.75}, {"atom": "Zn44", "bonds_angstrom": {"O224": 1.837, "O106": 1.851, "O126": 2.046, "O234": 2.139}, "bond_angles_degrees": [87.4, 92.5, 96.8, 97.9, 107.7, 158.4], "iao_charge": 1.53, "iao_charge_in_the_clean_stack": 1.53}, {"atom": "In33", "bonds_angstrom": {"O106": 2.033, "O78": 2.053, "O79": 2.082, "O122": 2.145, "O241": 2.207}, "iao_charge": 1.3, "iao_charge_in_the_clean_stack": 1.25}, {"atom": "In34", "bonds_angstrom": {"O98": 2.021, "O222": 2.12, "O78": 2.121, "O183": 2.241, "O82": 2.252}, "iao_charge": 1.3, "iao_charge_in_the_clean_stack": 1.29}, {"atom": "O192", "bonds_angstrom": {"Si158": 1.615, "In36": 2.102, "In23": 2.38}, "bond_angles_degrees": [92.8, 98.4, 114.5], "iao_charge": -0.89, "iao_charge_in_the_clean_stack": -0.91}, {"atom": "In36", "bonds_angstrom": {"O221": 2.024, "O233": 2.056, "O120": 2.067, "O192": 2.102, "O134": 2.256}, "iao_charge": 1.32, "iao_charge_in_the_clean_stack": 1.34}, {"atom": "O87", "bonds_angstrom": {"Si158": 1.606, "Si149": 1.638}, "bond_angles_degrees": [123.2], "iao_charge": -0.91, "iao_charge_in_the_clean_stack": -0.88}, {"atom": "Zn48", "bonds_angstrom": {"O89": 1.955, "O111": 1.957, "O107": 2.057, "O105": 2.11}, "bond_angles_degrees": [79.6, 91.6, 93.9, 103.2, 151.0, 158.5], "iao_charge": 1.54, "iao_charge_in_the_clean_stack": 1.54}], "distances_across_the_defect_angstrom": {"Zn44–In33": 3.47, "Si157–Zn44": 5.73, "Si157–In33": 6.25}, "new_bonds_angstrom": {"In36–O192": 2.1, "Zn44–O126": 2.05, "Zn56–O77": 2.13, "O134–Si157": 1.82}, "broken_bonds_angstrom": {"In34–O192": 3.06, "In36–O87": 3.13, "Zn48–O126": 2.98, "Zn56–O233": 3.49}, "largest_move_of_a_host_atom_angstrom": {"within 5 Å": 2.14, "beyond": 1.12}, "included_correction_for_periodic_images_eV": 0.16}], "passivated_in_HSE06": [{"charge": "0", "net_spin_moment_mu_B": 0, "atoms": [{"atom": "F246", "bonds_angstrom": {"Si157": 1.623}, "iao_charge": -0.56}, {"atom": "F247", "bonds_angstrom": {"Zn44": 1.973, "In28": 2.09}, "bond_angles_degrees": [127.5], "iao_charge": -0.65}, {"atom": "Si157", "bonds_angstrom": {"O177": 1.606, "O233": 1.613, "O204": 1.62, "F246": 1.623}, "bond_angles_degrees": [101.7, 102.1, 107.8, 111.0, 116.0, 117.2], "iao_charge": 1.84, "iao_charge_in_the_clean_stack": 1.75}, {"atom": "Zn44", "bonds_angstrom": {"O224": 1.86, "O106": 1.866, "F247": 1.973, "O234": 2.195}, "bond_angles_degrees": [81.5, 91.1, 94.0, 94.1, 166.8, 174.3], "iao_charge": 1.54, "iao_charge_in_the_clean_stack": 1.53}, {"atom": "In33", "bonds_angstrom": {"O106": 2.073, "O241": 2.104, "O78": 2.109, "O122": 2.123, "O79": 2.132}, "iao_charge": 1.29, "iao_charge_in_the_clean_stack": 1.25}, {"atom": "In34", "bonds_angstrom": {"O98": 1.998, "O222": 2.101, "O78": 2.119, "O183": 2.224, "O82": 2.314}, "iao_charge": 1.28, "iao_charge_in_the_clean_stack": 1.29}, {"atom": "O192", "bonds_angstrom": {"Si158": 1.607, "In23": 2.262, "In36": 2.314}, "bond_angles_degrees": [92.7, 99.5, 103.4], "iao_charge": -0.9, "iao_charge_in_the_clean_stack": -0.91}], "distances_across_the_defect_angstrom": {"Zn44–In33": 3.32, "Si157–Zn44": 3.87, "Si157–In33": 4.65}, "new_bonds_angstrom": {"In28–F247": 2.09, "In36–O192": 2.31, "Zn44–F247": 1.97, "Si157–F246": 1.62}, "broken_bonds_angstrom": {"In34–O192": 2.94}, "largest_move_of_a_host_atom_angstrom": {"within 5 Å": 0.88, "beyond": 0.63}, "included_correction_for_periodic_images_eV": -0.01, "near_atoms_angstrom": {"F246": [1.05, 0.09, 0.1], "F247": [-1.83, -0.31, 0.29], "Zn44": [-1.0, -1.22, -1.25], "Si157": [2.17, -0.76, 0.92], "In33": [-0.8, 2.1, -1.24], "O106": [-1.14, 0.34, -2.28], "O177": [1.27, -1.89, 1.63], "O79": [0.77, 2.96, -0.09], "O241": [-2.19, 2.24, 0.34], "O224": [-1.15, -2.91, -0.51], "O233": [3.15, -1.24, -0.26], "O210": [1.27, 2.09, 2.46], "O204": [2.85, 0.14, 2.09], "O234": [0.01, -2.35, -2.83], "In28": [-3.71, 0.6, 0.38], "Zn56": [3.35, 0.13, -1.91], "O122": [0.55, 2.71, -2.75], "O195": [-2.3, 1.71, 2.87], "O76": [3.48, 1.81, -1.06], "O207": [-3.55, -0.51, 2.33], "Si153": [-2.6, 0.25, 3.45], "O218": [-3.22, -2.9, 1.24], "O78": [-2.07, 3.41, -2.3], "O120": [-4.73, -1.03, -0.47], "O98": [-2.03, -5.14, 0.36], "In36": [4.9, -2.59, -0.07], "O82": [-1.18, -4.89, -2.66], "In34": [-2.81, 5.15, -1.34], "O183": [-4.6, 3.85, -1.58], "O222": [-3.84, -4.86, -2.88], "O192": [-5.21, -4.73, -0.05], "Si158": [4.63, 5.39, 0.61], "In23": [5.24, -5.38, -2.14]}}], "higher_forms_with_the_passivant": {"charge 0": {"r²SCAN": [{"eV_higher": 0.25, "net_spin_moment_mu_B": 0, "new_bonds_angstrom": {"In36–O192": 2.26, "Zn44–F247": 2.01, "Zn56–F247": 2.08, "Si157–F246": 1.62}, "broken_bonds_angstrom": {"In34–O192": 2.94, "In36–O87": 2.82, "Zn56–O86": 2.63}}, {"eV_higher": 0.48, "net_spin_moment_mu_B": 0, "new_bonds_angstrom": {"Ga6–O202": 2.23, "In28–O134": 2.28, "In36–O192": 2.17, "Zn44–F246": 1.96, "Zn56–F246": 2.16, "Si157–F247": 1.59}, "broken_bonds_angstrom": {"In34–O192": 3.04, "In36–O87": 3.22, "Zn56–O86": 2.82}}, {"eV_higher": 1.32, "net_spin_moment_mu_B": 0, "new_bonds_angstrom": {"Si153–F247": 1.74, "Si157–F246": 1.66}}]}}, "run_times": ["r²SCAN relaxation in our DFT code, 49 runs (244 to 246 atoms): 64 to 596 s each on 16 vCPUs (AMD EPYC).", "search of the defect's forms with the learned potential PET-MAD, 6 runs (244 to 246 atoms): 239 to 907 s each on 16 vCPUs (AMD EPYC, Intel Xeon).", "r²SCAN single point with a search for lower states in our DFT code, 7 runs (244 to 246 atoms): 119 to 271 s each on 16 vCPUs (AMD EPYC).", "r²SCAN rough single points on the proposed forms in our DFT code, 13 runs (244 to 246 atoms): 41 to 181 s each on 16 vCPUs (AMD EPYC, Intel Xeon).", "relaxations with a learned potential, and not DFT, 12 runs (244 to 246 atoms): 7 to 15 s each on one shared H100.", "HSE06 relaxation in our DFT code, 2 runs (245 to 246 atoms): 499 to 586 s each on 16 vCPUs (AMD EPYC).", "HSE06 single point with a search for lower states in our DFT code, 6 runs (244 to 246 atoms): 35 to 66 s each on one H200.", "HSE06 relaxation in our DFT code, 3 runs (244 to 246 atoms): 21 to 22 s each on one H100.", "HSE06 relaxation in our DFT code, 5 runs (244 to 246 atoms): 23 to 40 s each on one H200.", "HISS single point with a search for lower states in our DFT code, 4 runs (244 to 246 atoms): 50 to 78 s each on one H200.", "HISS single point with a search for lower states in our DFT code (244 atoms): 72 s on one H100.", "TASK single point with a search for lower states in our DFT code, 4 runs (244 to 245 atoms): 122 to 299 s each on 16 vCPUs (AMD EPYC, Intel Xeon).", "HSE06 single point with a search for lower states in our DFT code (246 atoms): 37 s on one H100."]}